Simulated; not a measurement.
{"formula": "Bi2Te3", "space_group": "Fmm2", "property": "shifts of the vibrations at Γ with pressure", "method": {"name": "harmonic modes at Γ, from force constants by displacements in r²SCAN+rVV10, in cells with 2% less and more volume, with the shape and atoms relaxed", "program": "The DFT code, with our own scripts for the modes and their slopes", "known_error": "In our tests on 14 insulators without moments, half of 62 measured slopes, all under 10 cm⁻¹ per GPa, were met within 0.4, and nine in ten within 1.1."}, "notes": ["A Grüneisen parameter is −d ln ν/d ln V, and a slope is that times the frequency over the bulk modulus, both at zero pressure and 0 K.", "Under 50 cm⁻¹ neither a Grüneisen parameter nor a slope counts as a value, since a small error in the forces can change them much.", "In our tests, two codes' Grüneisen parameters differed by up to 0.15 for lines above 170 cm⁻¹, and mostly by up to 0.4 for those from 90 to 150, and none under 90 was compared. For a line near 90 cm⁻¹ that pressure softens fast, they were −5.9 and −4.4.", "Polar modes are taken at their transverse frequencies.", "Wavevectors q are in the reciprocal axes of the conventional cell.", "The vibrations are calculated without spin–orbit coupling, which can shift them with such heavy atoms.", "The remaining notes are on the crystal's structure and ground state.", "The ground state's two gaps alone don't show whether spin–orbit coupling has inverted the bands.", "Without spin–orbit coupling, the gap in r²SCAN+rVV10 of a compound of Pb, Bi or Po can be far wider than the real one, as it is in PbTe and Bi₂Te₃.", "With spin–orbit coupling a gap in r²SCAN+rVV10 is usually too narrow, unless the bands are inverted, so it needn't be nearer the real one than the gap without."], "caution": "Some of these results are doubtful; see the notes after them.", "structure": {"cell": {"a": 4.393, "b": 21.723, "c": 7.517}, "sites": [["Bi", "8c", 0, 0.0962, 0], ["Te", "4a", 0, 0, 0.3337], ["Te", "8c", 0, 0.1754, 0.6642]], "relaxed_in": "r²SCAN+rVV10", "starting_structure": "a calculated one from the Alexandria database"}, "values": {"highest_mode_slope_cm-1_per_GPa": 3.2, "highest_mode_gruneisen_parameter": 0.6, "least_gruneisen_parameter_of_modes_from_50_cm-1": 0.4, "modes": [{"frequency_cm-1": 32, "symmetry": "B2", "allowed_in": "Raman and infrared", "gruneisen_parameter": null, "slope_cm-1_per_GPa": null, "kinetic_energy_and_motion": "Bi 73%, Te 27%"}, {"frequency_cm-1": 34, "symmetry": "A2", "allowed_in": "Raman", "gruneisen_parameter": null, "slope_cm-1_per_GPa": null, "kinetic_energy_and_motion": "Bi 77%, Te 23%"}, {"frequency_cm-1": 63, "symmetry": "A1", "allowed_in": "Raman and infrared", "gruneisen_parameter": 1.9, "slope_cm-1_per_GPa": 4.6, "kinetic_energy_and_motion": "Bi 52%, Te 48%"}, {"frequency_cm-1": 77, "symmetry": "B1", "allowed_in": "Raman and infrared", "gruneisen_parameter": 1.2, "slope_cm-1_per_GPa": 3.7, "kinetic_energy_and_motion": "Te 64%, Bi 36%; stretches Bi–Te"}, {"frequency_cm-1": 78, "symmetry": "A1", "allowed_in": "Raman and infrared", "gruneisen_parameter": 1.4, "slope_cm-1_per_GPa": 4.2, "kinetic_energy_and_motion": "Te 63%, Bi 37%; stretches Bi–Te"}, {"frequency_cm-1": 98, "symmetry": "B2", "allowed_in": "Raman and infrared", "gruneisen_parameter": 0.4, "slope_cm-1_per_GPa": 1.5, "kinetic_energy_and_motion": "Te 73%, Bi 27%"}, {"frequency_cm-1": 104, "symmetry": "A1", "allowed_in": "Raman and infrared", "gruneisen_parameter": 0.4, "slope_cm-1_per_GPa": 1.5, "kinetic_energy_and_motion": "Te 89%"}, {"frequency_cm-1": 105, "symmetry": "B1", "allowed_in": "Raman and infrared", "gruneisen_parameter": 0.4, "slope_cm-1_per_GPa": 1.8, "kinetic_energy_and_motion": "Te 88%"}, {"frequency_cm-1": 105, "symmetry": "A2", "allowed_in": "Raman", "gruneisen_parameter": 1.1, "slope_cm-1_per_GPa": 4.5, "kinetic_energy_and_motion": "Te 77%, Bi 23%"}, {"frequency_cm-1": 109, "symmetry": "B2", "allowed_in": "Raman and infrared", "gruneisen_parameter": 0.4, "slope_cm-1_per_GPa": 1.6, "kinetic_energy_and_motion": "Te 95%; stretches Bi–Te"}, {"frequency_cm-1": 142, "symmetry": "B2", "allowed_in": "Raman and infrared", "gruneisen_parameter": 0.4, "slope_cm-1_per_GPa": 2.3, "kinetic_energy_and_motion": "Te 57%, Bi 43%; stretches Bi–Te"}, {"frequency_cm-1": 147, "symmetry": "A1", "allowed_in": "Raman and infrared", "gruneisen_parameter": 0.6, "slope_cm-1_per_GPa": 3.2, "kinetic_energy_and_motion": "Te 52%, Bi 48%"}], "bulk_modulus_GPa": 26, "percent_change_of_axes_for_1_percent_of_volume": {"a": 0.14, "b": 0.55, "c": 0.31}}, "measured": ["Measured on Bi2Te3 (R-3m): bulk modulus 28.1 GPa (powder, equation-of-state fit below 3.2 GPa).", "Measured on Bi2Te3 (alpha, rhombohedral tetradymite, R-3m): bulk modulus 32.5 GPa."], "ground_state": {"method": "r²SCAN+rVV10", "program": "dft", "energy_above_hull_meV_per_atom": 16, "magnetic_order": "none"}, "notes_on_the_results": {"notes": ["Those differ slightly, which adds to the error of any difference between the runs, and can by itself fail a check.", "Its harmonic spectrum, by frozen waves, has a mode of 10i cm⁻¹ at the zone-boundary point q = (0, 1, 0), so the crystal may distort at 0 K, and all of this is for the undistorted structure.", "The remaining notes are on the crystal's structure and ground state.", "The crystal's relaxation moved far from the starting structure.", "The crystal's relaxation began in space group C2 with 5 atoms in the primitive cell, and ended within 0.03 Å of the higher symmetry of space group Fmm2.", "The crystal lies 16 meV per atom above another structure of this formula, a measured one (COD 9012064) in space group R-3m."]}, "run_times": {"this_property": ["r²SCAN+rVV10 relaxation in a fixed cell, 9 runs (5 atoms, 243 k-points): from 9 s (1 step) to 17 s (5 steps) on 16 vCPUs (AMD EPYC), summing to 2.1 min.", "r²SCAN+rVV10 finite-difference Γ-point phonons with their ground state, 3 runs (5 atoms): from 52 s (243 k-points) to 5.8 min (980 k-points) on 16 vCPUs, summing to 12 min.", "r²SCAN+rVV10 finite-difference Γ-point phonons with their ground state (5 atoms, 980 k-points): 15 min on 16 vCPUs (Intel Xeon).", "Together these used 7.8 vCPU-hours."]}}